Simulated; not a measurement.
{"formula": "C3H4KN7O", "space_group": "P2_1", "property": "band gap under pressure", "method": {"name": "r²SCAN+rVV10, from cells of slightly less and more volume with the shape and atoms relaxed, at 0 K", "program": "dft", "known_error": "In our tests of r²SCAN on nine mostly stiff crystals without moments, the gap's dE/d ln V was on average 1.0 eV from the measured one and its dE/dP 7 meV per GPa, though a soft crystal's error per GPa can be many times that."}, "notes": ["Its molecules, chains or layers are only weakly bound to one another, so the modulus, and any slope per GPa, is rough.", "The remaining notes are on the crystal's structure and ground state.", "The gap in r²SCAN+rVV10 is typically 20 to 30% too narrow, by our tests."], "caution": "Some of these results are doubtful; see the notes after them.", "structure": {"cell": {"a": 3.61, "b": 12.369, "c": 7.589, "beta": 94.21}, "sites": [["K", "2a", 0.0134, 0, 0.165], ["C", "2a", 0.2068, 0.7942, 0.8429], ["C", "2a", 0.3597, 0.142, 0.8106], ["C", "2a", 0.3934, 0.7506, 0.0027], ["O", "2a", 0.4762, 0.5459, 0.5735], ["N", "2a", 0.038, 0.3092, 0.4167], ["N", "2a", 0.0788, 0.4017, 0.3354], ["N", "2a", 0.0725, 0.895, 0.8292], ["N", "2a", 0.1398, 0.739, 0.6923], ["N", "2a", 0.3669, 0.2399, 0.738], ["N", "2a", 0.4906, 0.6449, 0.024], ["N", "2a", 0.4778, 0.8116, 0.1445], ["H", "2a", 0.2544, 0.2661, 0.6133], ["H", "2a", 0.2491, 0.0714, 0.7418], ["H", "2a", 0.3308, 0.5062, 0.4805], ["H", "2a", 0.3495, 0.6145, 0.5917]], "relaxed_in": "r²SCAN+rVV10", "starting_structure": "a measured one from the Crystallography Open Database"}, "values": {"gap_slope_with_pressure_meV_per_GPa": -40.2, "gap_slope_with_log_volume_eV": 0.77, "least_direct_gap_slope_with_log_volume_eV": 0.57, "hydrostatic_bulk_modulus_GPa": 19.1}, "ground_state": {"method": "r²SCAN+rVV10", "program": "dft", "energy_above_hull_meV_per_atom": 187, "band_gap_eV": 4.34, "magnetic_order": "none"}, "notes_on_the_results": {"notes": ["With 2% less and more volume (steps of 0.02 in ln V), and the shape and atoms relaxed, the pressure changes by +0.41 and −0.35 GPa, which is a bulk modulus of 19.1 GPa. Each 1% of volume changes a by 0.66%, b by 0.21% and c by 0.16%, and the angles too.", "The r²SCAN+rVV10 gap changes by −15 meV when squeezed and by +16 meV when stretched, so dE/d ln V is 0.77 eV and dE/dP is −40.2 meV per GPa.", "The least direct gap changes by −11 meV when squeezed and by +12 meV when stretched, so its dE/d ln V is 0.57 eV and its dE/dP is −29.9 meV per GPa.", "A slope of under 1 eV in the volume is within the method's error, so even its sign is unsure."]}, "run_times": {"this_property": ["r²SCAN+rVV10 relaxation in a fixed cell, 7 runs (32 atoms, 135 k-points): from 20 s (1 step) to 75 s (8 steps) on 16 vCPUs (AMD EPYC), summing to 6.0 min.", "r²SCAN+rVV10 single point with band energies, 3 runs (32 atoms, 30 k-points, bands at 35 k-points): 12 to 14 s each on 16 vCPUs (AMD EPYC), summing to 38 s.", "Together these used 1.8 vCPU-hours."]}}